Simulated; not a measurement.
{"film": "amorphous In–Ga–Zn oxide (In:Ga:Zn = 2:3:1)", "defect": "one H in an oxygen vacancy", "method": "Plane-wave PAW DFT in VASP 6.6.1, with the potentials In_d, Ga_d_GW, Zn, O and H, at 450 eV, in a periodic amorphous cell of about 72 metal atoms, made self-consistent at the one k-point (¼, ¼, ¼). Each run begins with a rough one in PBEsol, which in a charged cell gives a BRMIX warning, as it starts from neutral atoms. Every run is a single point at a structure that r²SCAN relaxed in our DFT code, in a cell that a learned potential had quenched. A defect's structure is a minimum from a search about one site. It needn't be the lowest there, nor its charge the stable one. The cell has one defect for about 100 O, and a uniform background cancels any charge. Its O are matched to the perfect film's by the least movement, which also names any vacant site, and a distance from the defect is from the nearest of that site and its H. r²SCAN and LAK are meta-GGAs, and HSE06 is a screened hybrid. A quadrupole coupling, as NMR sees it, is C_Q = eQV_zz/h, where V_zz is the largest principal value in size of the electric field gradient at the nucleus, with the atoms at rest and no spin. η is that tensor's asymmetry, from 0 to 1, and near 1 the sign of C_Q means little. Q is 2.85783 for ²H, −25.58 for ¹⁷O, 772 for ¹¹⁵In, 107 for ⁷¹Ga and 122 for ⁶⁷Zn, in mb (Pyykkö, Mol. Phys. 116, 1328, 2018), the last good to 8%. The cores are frozen, so their polarisation is left out. The atoms described are any H, any hydroxyl's O, the nearest metal to any H on metal and, where electrons are trapped, the nearby metal or pair of metals whose spheres gain most s electrons in r²SCAN. Beside an H, those must also match the metals that hold the electrons in our DFT code. If that leaves no O or no metal, the most changed one is added, which is that within 4 Å whose 1s level the defect moves most, up or down. In, Ga and Zn count as bonded to O within 2.65, 2.35 and 2.5 Å, and to H within 2.45, 2.2 and 2.25, and H to O within 1.3.", "film's_making": "The film is modelled by 8 cubic, periodic and stoichiometric cells of 174 atoms, with no surface and no hydrogen of their own. A learned potential cooled each from a melt, at 10 K/ps from 1,900 to 700 K, at no pressure. r²SCAN relaxed the cells to zero pressure, though a cube keeps a shear stress of about 1 GPa, and aged them: it put a vacancy (neutral, and +2) or a proton at each O, or a hydride beside each metal atom, relaxed, undid that and relaxed again, and kept any form that was over 0.04 eV lower with no O–O or metal–metal bond. A wider search can still find lower ones. A sputtered or ALD film isn't made so, and its structure may differ.", "known_errors": "Against PySCF's r²SCAN with all electrons in 11 small molecules, the gradients at In, Ga and Zn were on average 10 to 12% too small with the usual potentials, and 2 to 4% with semicore ones, which free the next s and p shells. With either they were about 4% too small at O, and 3% too large at H. In four cells of amorphous InGaZnO₄, semicore potentials raised In's by 10%, Ga's by 9% and Zn's by 4%. No value here is corrected for that. In five defects' cells with the usual potentials, a cutoff of 600 eV or four k-points moved an element's in r²SCAN by under 1% on average. No larger cell was tried, and no second code has repeated a film.", "lab_check": "Against seven measured couplings of Zn, Ga and O in crystalline oxides and hydroxides, r²SCAN's median miss was 20%, which misses our bar of 15%, LAK's 20% and HSE06's 18%. r²SCAN's were 20 to 26% too small at three Ga, 43% at the one Zn, and up to 17% too large at three O. With semicore potentials, which we tried afterwards, its median miss was 18%. We found none at In or H, or in a film.", "series": "Quadrupole couplings: single H atoms in oxygen vacancies in amorphous In–Ga–Zn oxide (In:Ga:Zn = 2:3:1)", "cell": {"name": "cell 3, site 127", "atoms_with_no_defect": "In24 Ga36 Zn12 O102", "side_Å": 12.95, "film's_density_g/cm³": 5.81}, "charge": "−1", "hydrogen_is": "H on metal", "metals_about_the_vacant_site_in_the_perfect_film": "InGa2Zn", "atoms_within_4_Å_of_the_defect_or_described_below,_by_their_numbers_in_this_cell,_xyz_in_Å": "the vacant site: -1.05 -0.51 -0.72; H 173: 0.00 0.00 0.00; In 4: -0.13 -1.34 -1.66; Ga 37: -0.88 1.30 0.35; Ga 44: -2.66 -0.77 -1.83; O 126: -1.64 0.36 1.78; O 75: 0.62 2.35 -0.46; O 92: -2.38 1.64 -0.80; O 153: 1.38 0.08 -2.33; Zn 67: -1.87 -1.49 1.70; O 158: -3.81 -0.50 -0.34; O 86: -0.87 -3.39 -1.20; O 103: 1.50 -2.44 -0.65; O 72: 2.07 -0.85 2.08; Ga 29: 0.94 1.89 -2.25; O 74: -0.30 -2.63 1.61; O 87: -0.70 -1.58 -3.79; Zn 62: 2.94 -1.51 0.40; O 171: -3.05 0.51 -3.23; O 166: -0.60 1.75 -3.22; O 94: -1.38 2.97 1.19; Ga 50: -2.24 2.24 -2.58; Ga 40: 0.82 -1.90 2.87; Ga 24: 0.29 -3.75 0.18; O 143: -3.80 -2.26 -2.37; Ga 46: -4.32 1.35 -0.28; Ga 51: 1.30 3.49 0.78; O 82: 0.84 2.88 2.51; O 119: -3.31 -2.72 1.69", "about_this_form": ["In r²SCAN this form's highest filled level lies over the conduction edge or within 0.3 eV of it, so in a larger cell the band may take its electrons.", "Its H is bonded as at charge +1, and metals nearby trap the two further electrons. Except in Ga-rich films with no In, such forms nearly always lie over their site's form at +1 in HSE06, even with the Fermi level at the conduction edge."], "nuclei": [{"nucleus": "²H of atom 173", "is": "an H on metal", "neighbours_(and_how_many_O_each_metal_has)": "Ga at 1.61 Å (4 O), In at 2.14 Å (4 O); nearest O at 2.45 and 2.47 Å", "C_Q_MHz": {"r²SCAN": 0.071, "LAK": 0.074, "HSE06": 0.072}, "η": {"r²SCAN": 0.09, "LAK": 0.09, "HSE06": 0.09}}, {"nucleus": "¹⁷O of atom 75", "is": "the most changed O within 4 Å", "neighbours_(and_how_many_O_each_metal_has)": "Ga at 1.82 Å (4 O), Ga at 1.87 Å (4 O), Ga at 2.00 Å (4 O)", "from_the_defect_Å": 2.47, "in_the_perfect_film": "Ga at 1.87 Å (4 O), Ga at 1.90 Å (4 O), Ga at 1.91 Å (5 O)", "moved_from_there_Å": 0.36, "in_the_perfect_film_in_r²SCAN": {"C_Q_MHz": 6.05, "η": 0.35}, "C_Q_MHz": {"r²SCAN": 5.9, "LAK": 5.49, "HSE06": 6.1}, "η": {"r²SCAN": 0.74, "LAK": 0.76, "HSE06": 0.75}}, {"nucleus": "⁷¹Ga of atom 37", "is": "the nearest metal to an H on metal", "neighbours": "O at 1.88, 1.92, 1.94 and 2.00 Å; H at 1.61 Å; nearest metal Ga at 2.99 Å", "from_the_defect_Å": 1.61, "in_the_perfect_film": "O at 1.85, 1.91, 1.92, 1.96 and 2.02 Å; nearest metal Zn at 2.90 Å", "moved_from_there_Å": 0.17, "in_the_perfect_film_in_r²SCAN": {"C_Q_MHz": -11.8, "η": 0.74}, "C_Q_MHz": {"r²SCAN": 24.9, "LAK": 24.8, "HSE06": 25.5}, "η": {"r²SCAN": 0.86, "LAK": 0.86, "HSE06": 0.87}}, {"nucleus": "⁷¹Ga of atom 44", "is": "a metal with a share of the trapped electrons", "neighbours": "O at 1.90, 1.93 and 1.95 Å; nearest metal In at 2.60 Å", "from_the_defect_Å": 1.97, "in_the_perfect_film": "O at 1.83, 1.88, 1.88 and 1.88 Å; nearest metal Ga at 3.01 Å", "moved_from_there_Å": 0.36, "s_electrons_gained_in_r²SCAN": 0.13, "in_the_perfect_film_in_r²SCAN": {"C_Q_MHz": 14.4, "η": 0.15}, "C_Q_MHz": {"r²SCAN": -22.2, "LAK": -24.6, "HSE06": -23.4}, "η": {"r²SCAN": 0.69, "LAK": 0.63, "HSE06": 0.66}}, {"nucleus": "¹¹⁵In of atom 4", "is": "a metal with a share of the trapped electrons", "neighbours": "O at 2.18, 2.21, 2.22 and 2.22 Å; H at 2.14 Å; nearest metal Ga at 2.60 Å", "from_the_defect_Å": 1.55, "in_the_perfect_film": "O at 2.12, 2.12, 2.14, 2.14, 2.22 and 2.36 Å; nearest metal Ga at 3.06 Å", "moved_from_there_Å": 0.66, "s_electrons_gained_in_r²SCAN": 0.11, "in_the_perfect_film_in_r²SCAN": {"C_Q_MHz": 224, "η": 0.24}, "C_Q_MHz": {"r²SCAN": -230, "LAK": -245, "HSE06": -252}, "η": {"r²SCAN": 0.55, "LAK": 0.52, "HSE06": 0.54}}], "other_atoms_within_4_Å": {"columns": "the atom (and its neighbours), its distance from the defect in Å, C_Q in MHz in the perfect film in r²SCAN, the same here in r²SCAN, LAK and HSE06, and η here in r²SCAN", "rows": ["O 126 (Ga2Zn) 2.45 -4.42 4.75 4.35 4.94 0.31", "O 92 (Ga4) 2.53 2.67 3.90 3.84 3.93 0.49", "O 153 (InGa2) 2.71 5.75 6.06 5.65 6.28 0.32", "Zn 67 (4 O) 2.74 21.8 47.3 48.1 47.7 0.51", "O 158 (InGa2) 2.78 3.81 4.41 4.14 4.65 0.56", "O 86 (In2Ga) 2.92 4.38 4.30 -3.95 4.57 0.96", "O 103 (InGaZn2) 2.94 -0.94 -1.00 -1.02 -1.04 0.78", "O 72 (InGaZn) 3.05 4.49 4.61 4.26 4.77 0.10", "Ga 29 (4 O) 3.08 12.7 -13.6 -13.6 -14.1 0.61", "O 74 (Ga2Zn) 3.10 4.87 5.55 5.21 5.74 0.46", "O 87 (In2Ga) 3.27 3.79 4.49 4.07 4.72 0.54", "Zn 62 (5 O) 3.33 20.7 17.2 17.7 17.3 0.60", "O 171 (InGa3) 3.37 3.25 2.17 -2.10 -2.25 0.98", "O 166 (InGa2) 3.40 4.95 4.77 4.42 5.01 0.60", "O 94 (Ga3) 3.49 4.16 4.89 4.61 5.07 0.38", "Ga 50 (5 O) 3.53 17.0 8.4 8.6 8.8 0.54", "Ga 40 (4 O) 3.54 10.1 -9.2 -9.2 9.6 0.99", "Ga 24 (5 O) 3.62 -11.5 9.6 9.5 9.9 0.17", "O 143 (In2Ga2, was In2Ga) 3.65 -2.14 -2.81 -2.65 -2.84 0.38", "Ga 46 (5 O) 3.79 -14.6 10.7 10.7 11.0 0.77", "Ga 51 (4 O) 3.81 -11.7 -15.1 -15.2 -16.0 0.61", "O 82 (Ga3) 3.91 5.60 5.35 5.03 5.51 0.39", "O 119 (In2Zn2) 3.98 -1.91 1.16 1.14 1.20 0.02"]}, "run_times": ["r²SCAN ground state, with core levels and field gradients, in VASP, 2 runs (174 atoms): 719 to 784 s each on 16 vCPUs (AMD EPYC).", "LAK ground state, with core levels and field gradients, in VASP (174 atoms): 758 s on 16 vCPUs (Intel Xeon).", "HSE06 ground state, with core levels and field gradients, in VASP (174 atoms): 3,111 s on 16 vCPUs (Intel Xeon)."]}